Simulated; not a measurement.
{"material": "amorphous AlN", "defect": "Au in place of Al", "method": "These results are calculated by density functional theory, in the hybrid HSE06 unless a key names another functional. The film is modelled by 6 periodic cells, with no surface, which were chosen from 12 for a low energy and a wide gap. First the learned potential PET-MAD-S 1.6 quenched them from the melt at about 100 K/ps, with springs to keep hot anions from pairing. r²SCAN then aged each by keeping whichever of over 100 local disturbances lowered it, and r²SCAN+rVV10 relaxed it to zero stress. Plain r²SCAN then relaxed its atoms once more. Each site is a random Al atom of a cell. The film only relaxes about the defect, and isn't melted or annealed with it, so an impurity that was there during growth may be bonded otherwise. Our plane-wave PAW DFT code relaxed each charge at fixed volume and spin, first in r²SCAN (500 eV) from distorted starts and from the neighbouring charges' structures, and then in HSE06 (450 eV) from the best of those, at the k-point (¼, ¼, ¼), with Γ too for the band edges. Spin–orbit coupling and zero-point motion are left out. Charged cells have Kumagai and Oba's correction, and vertical levels that of Gake et al., both in our own code, with the film's dielectric constants from perturbation theory in r²SCAN, at Γ in one to three of its cells.", "known_error": "In our tests, mostly on vacancies, H and main-group guests in oxides and nitrides, a site's thermodynamic level in HSE06 moved by 0.05 eV in VASP at the same structures (root mean square), by 0.2 in a cell four times as large, and by 0.2 with 60% more starts, which moved a mean of six sites by 0.1. Most hardly moved, and a few by 1 eV or more. Those starts moved HSE06's vertical levels by 0.4 eV, and formation energies in both HSE06 and r²SCAN by 0.2, apart from two sites in Si₃N₄. Where we compared them, HSE06's gaps of such cells lay from about 1.5 eV under measured ones (SiO₂ and AlN) to about 1 over (Nb₂O₅), so whether a level near an edge is in a real film's gap isn't settled.", "check_against_measurements": "We found no measured level of an identified defect in an amorphous nitride. In HSE06, eleven vertical levels in amorphous oxides were 0.9 eV from measured absorption, photoemission and detrapping energies (root mean square), which misses our bar of 0.6, though an absorption also has the attraction that these leave out. The error in a change was 1.2 eV, against 2.1 for predicting none. HSE06's thermodynamic levels in two silicate glasses failed against redox potentials in melts: under 80% of pairs were in order, and changes were worse than predicting none. A melt compensates each charge and these cells don't, and the errors follow the defect's charge, by about 1 eV for each unit.", "definitions": "A level is the Fermi level at which two relaxed charges are equal in energy, whatever barrier lies between them. A vertical level keeps the atoms of its first charge, and has no attraction between electron and hole. Each method's edges are its own highest filled and lowest empty levels of the same cell with nothing added. They can be tail states, and they and the film's own traps can lie on the miscoordinated atoms that a fast quench leaves. U is the level at which a charge gains an electron less that at which it loses one. It is given only at sites where every carrier is on or beside the defect, and the spin on the Au changes in both steps with no bond between anions made or broken, so its mean needn't be the difference of the mean levels. A carrier counts as spread if under about half of it lies in a sphere of 15 atoms' volume. So small a cell can't hold a shallow, hydrogen-like state. A state with no unpaired electron is spin-restricted. Each method has its own state of each charge, which is the lowest that it found, except that one with a spread carrier has to be 0.7 eV lower to count, and one with a carrier trapped elsewhere 0.5 eV. Charges that weren't tried can be lower, as the film itself can trap further carriers. A bond is any contact within 0.45 Å of the covalent radii's sum that no third atom bridges at over 80°. Formation energies have the Fermi level at the method's own valence edge, and exchange atoms with fcc Au and fcc Al. They leave out what the glass itself gained, where undoing the defect shows a gain. If the Au held all the change, its formal valence would be the charge plus 3. An atom's spin or share is that in its Voronoi cell.", "charges_tried": ["+1", "0", "−1", "−2"], "site": "3 of 6", "place_angstrom": [10.07, 8.92, 7.12], "bonds_of_the_Al_that_was_there_in_r2scan": "N at 1.86, N at 1.88, N at 1.91, N at 1.97 Å", "the_host_cells_atoms_by_number_of_bonds_in_r2scan": {"Al": {"4": 52, "5": 2}, "N": {"3": 3, "4": 48, "5": 3}}, "structure_before_relaxing_made_from_the_r2scan_host": {"lattice_angstrom": [[10.705, 0.008, -0.05], [0.007, 10.596, -0.036], [-0.052, -0.034, 10.426]], "positions_angstrom": {"Al1": [0.18, 5.6, 6.19], "Al2": [9.74, 8.95, 0.03], "Al3": [0.81, 7.41, 4.49], "Al4": [8.64, 6.79, 5.51], "Al5": [7.85, 10.58, 8.71], "Al6": [9.98, 5.23, 3.28], "Al7": [3.62, 3.82, 0.92], "Al8": [7.0, 4.4, 2.62], "Al9": [1.84, 9.58, 0.05], "Al10": [5.59, 8.86, 8.34], "Al11": [6.46, 2.64, 7.84], "Al12": [5.96, 7.33, 3.9], "Al13": [3.19, 8.7, 2.7], "Al14": [0.47, 6.68, 9.17], "Al15": [4.3, 9.15, 5.43], "Al16": [2.91, 1.41, 4.51], "Al17": [7.41, 5.04, 7.98], "Al18": [2.12, 4.31, 3.84], "Al19": [-0.01, 2.29, 3.28], "Al20": [10.33, 1.39, 9.77], "Al21": [5.8, 7.03, 6.64], "Al22": [6.03, 1.78, 0.34], "Al23": [1.86, 9.56, 5.66], "Al24": [9.73, 3.55, 8.34], "Al25": [4.44, 5.4, 8.62], "Al26": [6.27, 4.8, 10.29], "Al27": [8.94, 8.24, 2.96], "Al28": [2.64, 1.92, 9.81], "Al29": [7.32, 9.58, 5.58], "Al30": [3.19, 8.3, 8.06], "Al31": [1.85, 4.06, 8.41], "Al32": [8.57, 0.94, 3.85], "Al33": [0.53, 4.23, 0.77], "Al34": [9.81, 0.95, 6.47], "Al35": [3.13, 6.24, 6.01], "Al36": [1.28, 0.94, 7.89], "Al37": [5.68, 10.45, 3.06], "Al38": [5.76, 1.91, 4.73], "Al39": [8.4, 3.54, 5.39], "Al40": [3.64, 7.24, 0.07], "Al41": [3.62, 3.23, 6.63], "Al42": [4.62, 9.96, 0.2], "Al43": [8.93, 6.2, 0.75], "Al44": [4.25, 5.97, 2.02], "Al45": [0.58, 10.03, 2.76], "Al46": [4.13, 0.78, 7.37], "Al47": [8.62, 3.26, 1.11], "Al48": [0.91, 7.22, 1.64], "Al49": [5.06, 4.71, 4.13], "Al50": [3.23, 1.11, 2.06], "Al51": [6.83, 8.67, 0.51], "Al52": [8.11, 7.39, 8.66], "Al53": [8.48, 0.32, 1.46], "N54": [9.85, 3.17, 10.23], "N55": [0.58, 10.27, 6.71], "N56": [6.72, 3.4, 0.99], "N57": [0.59, 3.99, 2.74], "N58": [9.0, 1.91, 2.27], "N59": [4.45, 5.41, 0.15], "N60": [7.79, 5.81, 9.69], "N61": [6.46, 10.6, 1.27], "N62": [7.19, 8.9, 9.14], "N63": [4.9, 6.19, 5.27], "N64": [6.61, 1.32, 9.07], "N65": [4.46, 1.24, 3.45], "N66": [10.4, 7.02, 3.04], "N67": [0.54, 9.0, 1.15], "N68": [2.75, 3.11, 5.08], "N69": [5.2, 2.13, 6.54], "N70": [2.11, 7.81, 9.44], "N71": [4.82, 8.82, 3.64], "N72": [5.82, 8.92, 6.45], "N73": [8.43, 8.01, 1.15], "N74": [1.66, 8.97, 3.89], "N75": [5.11, 8.23, 0.43], "N76": [7.69, 7.96, 4.39], "N77": [6.9, 0.4, 4.43], "N78": [9.37, 5.09, 5.05], "N79": [5.91, 5.89, 2.78], "N80": [3.18, 10.01, 1.32], "N81": [4.1, 2.0, 0.57], "N82": [2.02, 3.67, 10.25], "N83": [10.42, 1.91, 7.93], "N84": [4.74, 7.16, 8.19], "N85": [9.12, 0.07, 10.19], "N86": [3.3, 0.11, 5.81], "N87": [2.81, 7.11, 1.82], "N88": [0.28, 5.02, 7.99], "N89": [6.64, 3.56, 4.31], "N90": [1.51, 1.14, 3.07], "N91": [8.14, 3.51, 7.27], "N92": [2.87, 8.1, 6.28], "N93": [10.35, 7.49, 5.97], "N94": [7.57, 6.6, 7.03], "N95": [9.39, 10.05, 2.99], "N96": [3.17, 4.89, 7.42], "N97": [8.66, 4.9, 2.04], "N98": [3.66, 4.38, 2.74], "N99": [1.35, 0.59, 9.76], "N100": [5.85, 4.27, 8.54], "N101": [9.58, 2.03, 4.94], "N102": [4.12, 9.98, 8.68], "N103": [2.76, 2.12, 7.95], "N104": [9.89, 8.01, 8.79], "N105": [0.11, 6.04, 0.43], "N106": [8.57, 10.18, 6.89], "N107": [1.65, 5.79, 4.98], "Au108": [10.07, 8.92, 7.12]}}, "gap_in_hse06_ev": 3.42, "gap_in_r2scan_ev": 2.65, "levels": [{"charges": "+1/0", "above_valence_edge_in_hse06_ev": 0.56, "below_conduction_edge_in_hse06_ev": 2.87, "above_valence_edge_in_r2scan_ev": 0.04, "notes_on_hse06": ["Here a carrier lies mainly on the film's atoms beyond the defect's first neighbours at charge +1, in a trap that the film has anyway or that the defect made."]}, {"charges": "0/−1", "above_valence_edge_in_hse06_ev": 1.37, "below_conduction_edge_in_hse06_ev": 2.05, "above_valence_edge_in_r2scan_ev": 0.84}, {"charges": "−1/−2", "above_valence_edge_in_hse06_ev": 2.12, "below_conduction_edge_in_hse06_ev": 1.3, "above_valence_edge_in_r2scan_ev": 1.59}], "vertical_levels": [{"from_charge": "0", "to_charge": "−1", "above_valence_edge_in_hse06_ev": 2.25, "below_conduction_edge_in_hse06_ev": 1.17}, {"from_charge": "−1", "to_charge": "0", "above_valence_edge_in_hse06_ev": 0.59, "below_conduction_edge_in_hse06_ev": 2.84}, {"from_charge": "−1", "to_charge": "−2", "above_valence_edge_in_hse06_ev": 2.83, "below_conduction_edge_in_hse06_ev": 0.6}, {"from_charge": "−2", "to_charge": "−1", "above_valence_edge_in_hse06_ev": 1.42, "below_conduction_edge_in_hse06_ev": 2.01}], "u_by_charge_in_hse06_ev": {"−1": 0.75}, "states_in_hse06": [{"charge": "+1", "unpaired_electrons": 1, "carriers": "some trapped elsewhere in the film", "lowest_of_the_charges_tried_at_fermi_levels": "below 0.56 eV", "formation_energy_in_r2scan_ev": 6.78, "correction_included_in_hse06_ev": 0.39, "bonds_of_the_added_Au": "N at 2.07, N at 2.08, N at 2.08, N at 2.21 Å", "atoms_with_most_spin": [{"atom": "N75", "spin": 0.76, "from_the_added_atom_angstrom": 6.2, "bonds": "Al at 1.85, Al at 1.87, Al at 1.92 Å"}], "other_minima": [{"uncorrected_energy_over_this_in_hse06_ev": 0.49, "unpaired_electrons": 3}, {"uncorrected_energy_over_this_in_hse06_ev": 0.64, "unpaired_electrons": 1, "carriers": "on or beside the defect"}, {"uncorrected_energy_over_this_in_hse06_ev": 1.51, "unpaired_electrons": 3}], "unpaired_electrons_tried_in_either_method": [1, 3], "starts": {"HSE06": 6, "r²SCAN": 18}, "largest_force_ev_per_angstrom": 0.008, "relaxed_positions_of_atoms_that_moved_over_0.15_angstrom": {"Al34": [9.74, 1.13, 6.45], "Al41": [3.76, 3.28, 6.68], "Al42": [4.59, 10.16, 0.05], "Al49": [4.91, 4.56, 4.17], "N55": [0.51, 10.49, 6.33], "N68": [3.21, 3.28, 4.96], "N93": [10.5, 7.39, 6.02], "N104": [9.76, 7.83, 8.89], "N106": [8.44, 10.49, 6.99], "Au108": [10.09, 9.03, 7.23]}}, {"charge": "0", "unpaired_electrons": 0, "carriers": "on or beside the defect", "lowest_of_the_charges_tried_at_fermi_levels": "above 0.56 eV and below 1.37 eV", "formation_energy_in_r2scan_ev": 6.82, "bonds_of_the_added_Au": "N at 2.07, N at 2.08, N at 2.08, N at 2.22 Å", "other_minima": [{"uncorrected_energy_over_this_in_hse06_ev": 0.46, "unpaired_electrons": 2}, {"uncorrected_energy_over_this_in_hse06_ev": 0.53, "unpaired_electrons": 2, "carriers": "some trapped elsewhere in the film"}], "unpaired_electrons_tried_in_either_method": [0, 2], "starts": {"HSE06": 4, "r²SCAN": 17}, "largest_force_ev_per_angstrom": 0.009, "relaxed_positions_of_atoms_that_moved_over_0.15_angstrom": {"Al34": [9.76, 1.15, 6.44], "N55": [0.51, 10.5, 6.34], "N93": [10.51, 7.39, 6.01], "N104": [9.79, 7.83, 8.89], "N106": [8.46, 10.51, 6.98], "Au108": [10.1, 9.04, 7.23]}}, {"charge": "−1", "unpaired_electrons": 1, "carriers": "on or beside the defect", "lowest_of_the_charges_tried_at_fermi_levels": "above 1.37 eV and below 2.12 eV", "formation_energy_in_r2scan_ev": 7.66, "correction_included_in_hse06_ev": -0.02, "bonds_of_the_added_Au": "N at 2.05, N at 2.09, N at 2.21 Å", "atoms_with_most_spin": [{"atom": "Au108", "spin": 0.38}, {"atom": "N93", "spin": 0.3, "from_the_added_atom_angstrom": 2.2, "bonds": "Al at 1.88, Al at 1.89, Al at 1.90, Au at 2.21 Å"}], "unpaired_electrons_tried_in_either_method": [1], "starts": {"HSE06": 1, "r²SCAN": 11}, "largest_force_ev_per_angstrom": 0.028, "relaxed_positions_of_atoms_that_moved_over_0.15_angstrom": {"N55": [0.59, 10.56, 6.38], "N104": [9.83, 7.8, 8.98], "N106": [8.32, 10.58, 6.89], "Au108": [10.43, 9.03, 7.45]}}, {"charge": "−2", "unpaired_electrons": 0, "carriers": "on or beside the defect", "lowest_of_the_charges_tried_at_fermi_levels": "above 2.12 eV", "formation_energy_in_r2scan_ev": 9.26, "correction_included_in_hse06_ev": 0.34, "bonds_of_the_added_Au": "N at 2.08, N at 2.10, N at 2.41 Å", "unpaired_electrons_tried_in_either_method": [0, 2], "starts": {"HSE06": 2, "r²SCAN": 14}, "largest_force_ev_per_angstrom": 0.053, "relaxed_positions_of_atoms_that_moved_over_0.15_angstrom": {"N55": [0.63, 10.63, 6.37], "N104": [9.85, 7.83, 9.01], "N106": [8.28, 10.62, 6.87], "Au108": [10.61, 9.12, 7.58]}}]}